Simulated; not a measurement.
{"layers_of": "NH2", "formula": "H2N", "series": "Only the coverage changes.", "face": "IrSi(011)", "about": "Part of a network of reactions for the thermal atomic layer deposition of IrSi on itself. The slab was cut from the crystal at rev-vdW-DF2's lattice (a = 5.556, b = 3.295, c = 6.265 Å), and is 7.4 Å thick, with its lowest 50% of atoms held and Si outermost. In rev-vdW-DF2 it had the lowest surface energy, by only 1 to 3%, of 38 endings of 9 low-index faces that aren't polar, each in its smallest cell, at chemical potentials midway between those of the film's equilibria with its two neighbouring solids. In rev-vdW-DF2's tests of this slab with Cl, CO and an adatom, a finer k-mesh than the energies' moved an energy of adsorption by up to 0.03 eV (1.6%), and more held layers by 0.07 eV (4.1%), where the percentages are of those energies' mean size.", "method": "Plane-wave PAW DFT in our DFT code. rev-vdW-DF2 made the structures and vibrations, from starts that learned potentials proposed, and r²SCAN+rVV10, optB88-vdW and RPBE are single points on those structures. optB88-vdW is close kin to rev-vdW-DF2, so their agreement shows little. RPBE has no dispersion, so it binds large fragments too weakly, to the slab and to each other. A star marks what is adsorbed. Energies are electronic, with no zero-point energy unless they say so. PET-MAD ran with D3 dispersion. The slab is Ir48Si48, with its lowest 48 atoms held, in a cell of 1.57 nm² by 25 Å, with a dipole correction. Its k-mesh is 2×2 shifted for structures and 2×2 shifted for energies, which are extrapolated from a Gaussian smearing of 0.2 eV. Each energy had a search for lower electronic states. rev-vdW-DF2's also tested for a magnet, and the other methods have spin only where it found one. Each layer is the lowest that was found with every copy whole and touching the slab, and with no atom of the slab over about 1.8 Å from its site. It has to repeat with the cell, so an order that doesn't fit is missed. Copies may not come within bonding distance, of about 1.25 single bonds, except by metal, Si or B atoms, or as bare P. Nothing here tests a layer against breaking up, or against a compound of the film.", "known_errors": ["Against 9 binding energies of H, O and small molecules on Ru, Rh and Ir, derived from measurements, the mean absolute error was 0.33 eV (29% of the mean size) in rev-vdW-DF2, 0.49 (43%) in r²SCAN+rVV10, 0.33 (29%) in optB88-vdW and 0.29 (25%) in RPBE. In rev-vdW-DF2, all of them were too strong. RPBE's error is mostly that of NH₃ and two alkanes, which it binds too weakly or not at all. In rev-vdW-DF2, 7 differences between them of over 0.2 eV (0.61 on average) were 25% off, and 100% had the right sign. So rev-vdW-DF2 missed our pass mark (0.2 eV and 25%, with differences under 50% off and 85% right in sign). Trends between faces are barely tested. No measured case had a halogen, a precursor or a large ligand, or was on Mo or a compound.", "Against the 7 densest layers seen in vacuum on Ru and Rh, the mean absolute error was 0.10 of a layer (17% of the mean size) in rev-vdW-DF2, 0.14 (23%) in r²SCAN+rVV10, 0.10 (17%) in optB88-vdW and 0.08 (14%) in RPBE. Ours end where one more molecule binds by under 30 kT, partly at assumed temperatures, and Cl's and Br's were 56% and 31% too dense in rev-vdW-DF2, though slow sticking may limit the measured ones. Against 2 measured falls of binding with coverage on Ru, the mean absolute error was 0.18 eV (41% of the mean size) in rev-vdW-DF2, 0.15 (34%) in r²SCAN+rVV10, 0.18 (40%) in optB88-vdW and 0.07 (16%) in RPBE. So rev-vdW-DF2 met our pass mark (20% in the layers, and 0.2 eV and 50% in the falls). No measured case was of a large ligand, or on Mo or a compound.", "For 42 random fragments and faces, a search twice as long from another seed differed by 0.010 eV a copy on average over 216 counts (4% of their mean change with coverage), and 0.24 at worst, where no atom of the slab had moved by over 0.8 Å. Where one had, it was 0.037 eV a copy on average over 69 counts (11% of their mean change with coverage), and 0.23 at worst.", "In 54 random cases with no spin in the narrower cells, VASP's r²SCAN+rVV10 gave the changes in a copy's mean energy with coverage within 0.011 eV of this program's on average (2.4% of their mean size), and 0.05 eV at worst."], "search": "At each count the learned potential PET-MAD began 80 to 128 relaxations, of ordered and random arrangements and of changes to the lowest. Another learned potential also ranked the lowest, with short anneals. DFT relaxed up to 6 of each count, and a lower one may exist.", "reaction": "NH3(g) → NH2* + 0.5 H2(g)", "how_to_read": "A further copy's energy is the mean for those added since the row before. Structures have z from the clean slab's highest atom. Distances between copies leave out H. Only the last listed copy vibrates, with everything else still, and it needn't be a typical one.", "clean_face_in_rev-vdW-DF2": {"sides_Å": [[13.18, 0.0], [-5.57, 11.94]], "repeats_of_its_smallest_cell": 4, "work_function_eV": 4.95, "highest_atoms_Å": "Si 3.93 8.14 -1.54; Si -0.75 11.13 -1.54; Si 8.62 5.16 -1.54; Si 0.13 2.17 -1.54; Si 5.28 11.49 -1.54; Si 6.16 2.53 -1.54; Si -3.21 8.50 -1.54; Si 1.47 5.52 -1.54; Ir 6.87 0.32 -0.82; Ir 2.18 3.30 -0.82; Ir 5.99 9.27 -0.82; Ir -2.50 6.29 -0.82; Ir 1.63 7.85 -0.82; Ir -3.06 10.84 -0.82; Ir 6.31 4.87 -0.82; Ir 11.00 1.88 -0.82; Ir 7.51 11.87 -0.60; Ir 8.39 2.92 -0.60; Ir -0.98 8.88 -0.60; Ir 3.71 5.90 -0.60; Ir 3.34 10.33 -0.60; Ir 4.22 1.38 -0.60; Ir 8.02 7.35 -0.60; Ir -0.47 4.36 -0.60; Si 1.00 10.04 0.00; Si 1.89 1.09 0.00; Si 5.69 7.06 0.00; Si 10.38 4.07 0.00; Si 9.12 0.68 0.00; Si 4.43 3.66 0.00; Si 8.24 9.63 0.00; Si -0.25 6.65 0.00"}, "layers": [{"copies": 1, "per_nm²": 0.6, "each_further_copy_eV": {"rev-vdW-DF2": -0.93, "r²SCAN+rVV10": -1.07, "optB88-vdW": -0.95, "RPBE": -0.58, "range": "0.49 eV, 56% of their mean size (0.14 eV without RPBE)", "signs": "agree"}, "in_rev-vdW-DF2": {"copies_by_their_bonds": {"N to 1 Si": 1}, "bonds_to_the_slab_Å": {"N–Si": "1.72"}, "mean_bader_charge_e": -0.71, "work_function_eV": 4.72, "largest_move_of_a_slab_atom_Å": 0.22, "the_last_copy's_wavenumbers_cm-1": "123 147 247 274 663 745 1505 3447 3554", "structure_Å": "N 8.39 9.60 1.92; H 8.10 8.82 2.51; H 8.96 10.29 2.42"}}, {"copies": 4, "per_nm²": 2.5, "each_further_copy_eV": {"rev-vdW-DF2": -0.87, "r²SCAN+rVV10": -1.03, "optB88-vdW": -0.86, "RPBE": -0.45, "range": "0.58 eV, 72% of their mean size (0.17 eV without RPBE)", "signs": "agree"}, "mean_of_all_copies_eV": {"rev-vdW-DF2": -0.88, "r²SCAN+rVV10": -1.04, "optB88-vdW": -0.88, "RPBE": -0.49}, "in_rev-vdW-DF2": {"copies_by_their_bonds": {"N to 1 Si": 3, "N to 1 Ir and 1 Si": 1}, "bonds_to_the_slab_Å": {"N–Ir": "2.20", "N–Si": "1.73 to 1.81"}, "to_the_nearest_other_copy_Å": "2.98 to 3.55", "mean_bader_charge_e": -0.68, "work_function_eV": 4.25, "largest_move_of_a_slab_atom_Å": 0.28, "the_last_copy_is_bonded": "N to 1 Si", "the_last_copy's_wavenumbers_cm-1": "137 152 264 399 642 775 1504 3424 3525", "structure_Å": "N -0.18 6.62 1.90; H -0.40 5.81 2.46; H 0.55 7.19 2.32; N 5.65 7.18 1.91; H 5.39 6.35 2.46; H 5.12 7.98 2.26; N 8.36 8.15 1.14; H 7.61 7.87 1.80; H 9.30 7.94 1.48; N 0.82 10.03 1.90; H -0.02 9.70 2.37; H 1.21 10.86 2.35"}}, {"copies": 8, "per_nm²": 5.1, "each_further_copy_eV": {"rev-vdW-DF2": -0.86, "r²SCAN+rVV10": -0.98, "optB88-vdW": -0.89, "RPBE": -0.47, "range": "0.51 eV, 64% of their mean size (0.12 eV without RPBE)", "signs": "agree"}, "mean_of_all_copies_eV": {"rev-vdW-DF2": -0.87, "r²SCAN+rVV10": -1.01, "optB88-vdW": -0.89, "RPBE": -0.48}, "in_rev-vdW-DF2": {"copies_by_their_bonds": {"N to 1 Si": 6, "N to 1 Ir and 1 Si": 2}, "bonds_to_the_slab_Å": {"N–Ir": "2.20", "N–Si": "1.74 to 1.81"}, "to_the_nearest_other_copy_Å": "2.96 to 3.68", "mean_bader_charge_e": -0.7, "work_function_eV": 3.82, "largest_move_of_a_slab_atom_Å": 0.33, "the_last_copy_is_bonded": "N to 1 Si", "the_last_copy's_wavenumbers_cm-1": "139 146 298 464 627 789 1507 3401 3500", "structure_Å": "N -0.42 9.48 1.12; H -0.36 8.68 1.78; H -1.00 10.25 1.46; N 8.95 3.51 1.12; H 9.01 2.71 1.78; H 8.37 4.28 1.46; N 9.22 0.67 1.90; H 8.58 0.07 2.44; H 10.17 0.52 2.23; N -0.16 6.64 1.90; H -0.79 6.04 2.44; H 0.80 6.49 2.24; N 1.72 1.06 1.90; H 0.89 0.70 2.38; H 2.01 1.95 2.29; N 8.32 9.46 1.89; H 8.33 8.57 2.38; H 8.97 10.13 2.31; N 4.52 3.49 1.89; H 5.17 4.16 2.31; H 4.53 2.60 2.38; N 5.52 7.03 1.90; H 4.70 6.67 2.38; H 5.81 7.92 2.29"}}, {"copies": 12, "per_nm²": 7.6, "mean_of_all_copies_eV": {"rev-vdW-DF2": -0.64, "r²SCAN+rVV10": -0.74, "optB88-vdW": -0.66, "RPBE": -0.19}, "in_rev-vdW-DF2": {"copies_by_their_bonds": {"N to 1 Si": 7, "N to 1 Ir and 1 Si": 4, "N to 2 Ir": 1}, "bonds_to_the_slab_Å": {"N–Ir": "2.10 to 2.44", "N–Si": "1.76 to 1.88"}, "to_the_nearest_other_copy_Å": "2.61 to 3.09", "mean_bader_charge_e": -0.66, "work_function_eV": 3.37, "largest_move_of_a_slab_atom_Å": 1.0, "the_last_copy_is_bonded": "N to 1 Ir and 1 Si", "the_last_copy's_wavenumbers_cm-1": "186 234 512 577 725 787 1495 3233 3470", "structure_Å": "N 1.72 0.88 1.90; H 2.40 1.46 2.39; H 0.79 0.99 2.32; N -0.20 6.43 1.95; H -0.75 7.10 2.49; H 0.77 6.42 2.29; N 4.59 3.44 1.86; H 3.81 3.24 2.49; H 5.21 4.15 2.27; N 8.78 3.51 1.08; H 8.76 2.78 1.80; H 8.19 4.31 1.33; N 5.42 0.63 0.88; H 5.69 1.45 1.44; H 5.19 -0.17 1.48; N 5.46 6.97 1.88; H 4.71 6.41 2.30; H 5.43 7.91 2.27; N -3.76 10.04 1.05; H -3.66 10.89 1.64; H -3.11 9.33 1.40; N 9.19 0.66 1.91; H 8.73 -0.05 2.47; H 10.15 0.79 2.24; N 6.82 10.08 2.26; H 7.34 10.41 3.07; H 5.97 10.63 2.10; N 8.13 7.77 1.18; H 7.46 7.29 1.80; H 9.09 7.58 1.49; N 0.71 9.88 1.89; H 0.46 9.01 2.36; H 1.49 10.32 2.39; N -1.46 3.73 1.55; H -1.16 2.83 1.92; H -1.10 4.54 2.08"}}, {"copies": 16, "per_nm²": 10.2, "mean_of_all_copies_eV": {"rev-vdW-DF2": -0.46, "r²SCAN+rVV10": -0.56, "optB88-vdW": -0.49, "RPBE": 0.05}, "in_rev-vdW-DF2": {"copies_by_their_bonds": {"N to 1 Si": 8, "N to 1 Ir and 1 Si": 7, "N to 2 Ir": 1}, "bonds_to_the_slab_Å": {"N–Ir": "2.12 to 2.16", "N–Si": "1.75 to 1.90"}, "to_the_nearest_other_copy_Å": "2.57 to 2.95", "mean_bader_charge_e": -0.66, "work_function_eV": 2.88, "largest_move_of_a_slab_atom_Å": 0.98, "the_last_copy_is_bonded": "N to 1 Si", "the_last_copy's_wavenumbers_cm-1": "184 252 342 523 579 821 1505 3366 3467", "structure_Å": "N 1.29 7.18 1.18; H 1.94 6.44 1.46; H 1.47 8.05 1.71; N -0.12 4.98 1.06; H -0.72 4.65 1.83; H 0.86 4.74 1.29; N 8.22 9.48 1.87; H 7.32 9.46 2.36; H 8.77 8.70 2.25; N 10.53 4.74 2.56; H 10.82 5.70 2.82; H 10.19 4.19 3.35; N 0.85 9.93 1.88; H -0.05 9.86 2.36; H 1.40 10.70 2.28; N -2.99 11.44 0.88; H -3.51 10.86 1.57; H -2.00 11.40 1.15; N 10.87 2.62 0.93; H 10.34 2.02 1.59; H 11.82 2.71 1.30; N 7.81 12.42 1.06; H 7.07 13.07 1.31; H 7.84 11.69 1.79; N 5.52 6.93 1.86; H 5.41 6.06 2.38; H 6.37 7.40 2.19; N 3.95 4.19 2.15; H 3.67 5.16 2.29; H 4.60 3.91 2.88; N 2.28 1.73 2.48; H 2.55 2.71 2.67; H 1.97 1.22 3.31; N 4.54 9.51 0.85; H 4.95 10.26 1.40; H 4.35 8.70 1.46; N 4.83 1.98 0.97; H 4.34 1.63 1.81; H 5.84 1.82 1.03; N 3.39 12.55 1.87; H 3.81 11.74 2.33; H 2.48 12.70 2.31; N 8.45 3.62 1.05; H 7.70 4.33 1.11; H 8.37 2.98 1.85; N -1.26 7.28 2.36; H -0.62 7.63 3.09; H -2.00 7.96 2.21"}}, {"copies": 20, "per_nm²": 12.7, "mean_of_all_copies_eV": {"rev-vdW-DF2": -0.29, "r²SCAN+rVV10": -0.38, "optB88-vdW": -0.33, "RPBE": 0.25}, "in_rev-vdW-DF2": {"copies_by_their_bonds": {"N to 1 Ir and 1 Si": 10, "N to 1 Si": 10}, "bonds_to_the_slab_Å": {"N–Ir": "2.09 to 2.17", "N–Si": "1.78 to 1.95"}, "to_the_nearest_other_copy_Å": "2.56 to 2.81", "mean_bader_charge_e": -0.68, "work_function_eV": 2.66, "largest_move_of_a_slab_atom_Å": 1.23, "the_last_copy_is_bonded": "N to 1 Si", "the_last_copy's_wavenumbers_cm-1": "262 318 513 570 823 986 1514 2935 3451", "structure_Å": "N -2.21 6.54 1.00; H -2.44 5.84 1.73; H -2.71 7.41 1.20; N -0.04 2.04 1.97; H 0.59 2.47 2.67; H -0.49 1.26 2.48; N 3.25 4.33 2.36; H 3.82 4.10 3.18; H 2.27 4.12 2.57; N 10.19 0.92 0.94; H 10.88 0.18 1.12; H 10.34 1.64 1.66; N 2.07 0.55 1.95; H 1.73 0.55 2.91; H 2.92 -0.06 1.82; N 8.59 3.55 0.91; H 8.42 2.95 1.74; H 8.06 4.42 0.96; N 1.15 9.71 2.18; H 1.35 10.51 2.78; H 0.54 9.08 2.74; N 5.27 6.90 1.82; H 4.44 6.40 2.18; H 5.32 7.83 2.23; N 4.29 1.94 1.05; H 3.57 1.52 1.66; H 5.23 1.70 1.38; N 5.66 4.11 1.06; H 6.23 3.34 1.40; H 5.84 4.94 1.64; N 7.92 7.64 1.26; H 7.20 7.13 1.80; H 8.81 7.51 1.75; N -1.17 10.99 1.93; H -0.71 11.62 2.60; H -1.46 10.19 2.51; N 3.49 10.53 1.16; H 2.80 9.92 1.66; H 4.44 10.35 1.49; N -3.95 9.90 0.92; H -3.28 9.24 1.36; H -3.91 10.78 1.47; N 6.74 9.86 2.40; H 7.24 9.55 3.24; H 6.55 10.86 2.51; N 7.93 1.01 2.41; H 8.47 0.75 3.24; H 6.93 0.95 2.63; N 1.54 7.24 1.05; H 2.19 6.49 1.33; H 1.83 8.13 1.48; N -0.46 7.31 2.82; H -1.30 7.02 3.31; H 0.35 7.07 3.39; N -0.04 5.12 0.95; H -0.59 4.69 1.70; H 0.95 4.85 1.07; N 10.93 3.75 2.00; H 10.25 3.66 2.76; H 11.77 3.14 2.13"}}, {"copies": 21, "per_nm²": 13.3, "mean_of_all_copies_eV": {"rev-vdW-DF2": -0.23, "r²SCAN+rVV10": -0.32, "optB88-vdW": -0.27, "RPBE": 0.32}, "in_rev-vdW-DF2": {"copies_by_their_bonds": {"N to 1 Ir and 1 Si": 11, "N to 1 Si": 10}, "bonds_to_the_slab_Å": {"N–Ir": "2.08 to 2.15", "N–Si": "1.78 to 1.95"}, "to_the_nearest_other_copy_Å": "2.50 to 2.75", "mean_bader_charge_e": -0.67, "work_function_eV": 2.66, "largest_move_of_a_slab_atom_Å": 1.23, "the_last_copy_is_bonded": "N to 1 Si", "the_last_copy's_wavenumbers_cm-1": "256 381 493 561 836 862 1540 3279 3366", "structure_Å": "N 10.71 3.98 2.11; H 9.90 4.01 2.72; H 11.44 3.44 2.59; N -0.06 5.12 0.97; H -0.64 4.75 1.74; H 0.91 4.80 1.14; N 10.14 1.01 1.00; H 10.84 0.30 1.25; H 10.24 1.75 1.71; N 3.16 3.83 2.47; H 3.83 3.64 3.23; H 2.80 4.78 2.60; N 6.95 10.14 2.39; H 7.38 9.76 3.24; H 6.73 11.12 2.55; N 4.14 1.65 1.12; H 3.40 1.10 1.59; H 5.03 1.37 1.53; N -3.63 10.11 1.04; H -2.98 9.43 1.46; H -3.46 11.02 1.51; N -0.42 7.31 2.81; H -1.31 7.12 3.29; H 0.35 7.00 3.41; N -2.18 6.62 0.97; H -2.45 5.95 1.72; H -2.63 7.52 1.13; N 8.53 3.53 0.88; H 8.32 2.94 1.71; H 7.96 4.39 0.88; N -0.89 11.04 2.10; H -1.81 11.42 1.90; H -0.99 10.43 2.91; N 1.58 7.22 1.07; H 2.25 6.47 1.28; H 1.87 8.10 1.53; N 3.46 10.64 1.10; H 2.80 10.03 1.64; H 4.42 10.53 1.44; N 7.80 1.04 2.38; H 8.37 0.85 3.21; H 6.82 0.80 2.60; N 5.55 3.68 0.84; H 6.12 2.85 1.04; H 5.73 4.38 1.57; N 5.10 8.23 0.94; H 4.09 8.38 0.99; H 5.54 8.66 1.77; N 8.03 7.98 1.12; H 7.34 7.54 1.76; H 8.94 7.77 1.54; N 1.22 9.68 2.19; H 1.35 10.47 2.83; H 0.63 9.00 2.70; N 6.10 6.16 2.10; H 6.84 5.51 2.38; H 5.47 6.34 2.88; N -0.31 2.03 1.81; H -0.97 2.53 1.21; H 0.16 2.70 2.43; N 1.84 0.70 2.19; H 1.13 0.22 2.75; H 2.09 1.53 2.74"}}, {"copies": 23, "per_nm²": 14.6, "mean_of_all_copies_eV": {"rev-vdW-DF2": -0.02, "r²SCAN+rVV10": -0.09, "optB88-vdW": -0.05, "RPBE": 0.55}, "in_rev-vdW-DF2": {"copies_by_their_bonds": {"N to 1 Ir and 1 Si": 10, "N to 1 Si": 9, "N to 2 Ir": 2, "N to 1 Ir": 2}, "bonds_to_the_slab_Å": {"N–Ir": "2.06 to 2.25", "N–Si": "1.77 to 1.92"}, "to_the_nearest_other_copy_Å": "2.51 to 2.89", "mean_bader_charge_e": -0.62, "work_function_eV": 2.58, "largest_move_of_a_slab_atom_Å": 1.51, "the_last_copy_is_bonded": "N to 1 Ir", "the_last_copy's_wavenumbers_cm-1": "271 344 407 584 754 784 1528 3353 3457", "structure_Å": "N 8.34 7.58 1.07; H 7.81 6.96 1.70; H 9.35 7.52 1.23; N 7.10 9.03 2.87; H 7.48 8.26 3.42; H 6.84 9.82 3.46; N 4.96 3.35 2.05; H 5.50 2.51 2.27; H 4.25 3.42 2.77; N 4.46 9.24 0.89; H 4.11 8.33 1.21; H 4.80 9.77 1.69; N 10.20 4.97 1.01; H 9.22 5.21 1.13; H 10.65 5.38 1.85; N 9.26 3.19 2.77; H 9.84 3.41 3.58; H 8.46 3.82 2.80; N 2.49 3.49 1.03; H 2.15 2.76 1.66; H 2.36 4.45 1.41; N 0.84 6.98 0.93; H 1.53 6.23 1.16; H 1.01 7.62 1.73; N 1.75 9.13 2.42; H 1.18 9.50 3.19; H 2.73 9.19 2.66; N 7.96 1.49 1.17; H 6.97 1.34 1.04; H 8.20 1.92 2.09; N 6.98 11.08 1.32; H 6.01 11.23 1.62; H 7.59 11.67 1.90; N -3.86 9.98 1.07; H -3.82 10.79 1.70; H -3.16 9.30 1.40; N -1.42 6.97 2.38; H -2.38 7.20 2.64; H -0.91 6.65 3.21; N 4.32 11.80 2.22; H 4.49 12.61 2.81; H 3.62 11.23 2.70; N 4.12 0.40 1.55; H 3.38 -0.26 1.80; H 4.07 1.16 2.24; N 11.65 2.55 2.13; H 11.48 2.25 3.09; H 12.03 1.77 1.59; N -0.30 4.72 1.08; H -0.77 4.02 1.69; H 0.69 4.63 1.31; N 0.86 11.36 0.99; H -0.10 11.72 1.38; H 1.60 11.72 1.59; N -0.59 9.31 1.06; H -0.84 8.63 1.80; H -1.06 10.19 1.27; N 1.36 1.00 1.82; H 0.59 1.61 2.11; H 2.13 1.09 2.48; N 5.95 6.52 1.80; H 5.63 5.65 2.23; H 5.81 7.33 2.41; N 7.21 4.17 0.76; H 6.62 3.81 1.53; H 7.58 5.07 1.07; N 3.15 5.95 1.46; H 3.89 5.55 2.04; H 3.13 6.94 1.73"}}, {"copies": 24, "per_nm²": 15.3, "mean_of_all_copies_eV": {"rev-vdW-DF2": 0.25, "r²SCAN+rVV10": 0.21, "optB88-vdW": 0.21, "RPBE": 0.83}, "in_rev-vdW-DF2": {"copies_by_their_bonds": {"N to 1 Si": 11, "N to 1 Ir and 1 Si": 7, "N to 2 Ir": 4, "N to 1 Ir": 2}, "bonds_to_the_slab_Å": {"N–Ir": "2.02 to 2.24", "N–Si": "1.78 to 1.90"}, "to_the_nearest_other_copy_Å": "2.40 to 2.75", "mean_bader_charge_e": -0.6, "work_function_eV": 2.58, "largest_move_of_a_slab_atom_Å": 1.58, "the_last_copy_is_bonded": "N to 1 Si", "the_last_copy's_wavenumbers_cm-1": "273 334 525 559 714 906 1491 3220 3469", "structure_Å": "N 10.20 0.24 2.02; H 9.56 -0.09 2.75; H 10.59 1.15 2.36; N 9.87 5.09 0.76; H 8.85 5.11 0.78; H 10.25 5.63 1.55; N 11.08 3.09 2.48; H 12.03 3.40 2.70; H 10.44 3.41 3.21; N 7.73 0.51 1.11; H 7.53 -0.30 1.73; H 7.29 1.35 1.50; N -4.02 9.70 0.94; H -3.62 10.05 1.83; H -3.92 8.66 0.96; N -0.66 9.36 1.00; H -0.92 8.71 1.76; H -1.40 10.06 0.89; N 1.87 1.54 2.24; H 1.64 1.22 3.19; H 2.41 2.43 2.30; N 8.40 7.27 1.34; H 8.66 6.41 1.82; H 7.65 7.66 1.92; N 5.69 2.41 2.30; H 5.08 2.10 3.07; H 6.43 2.98 2.70; N 4.45 9.56 0.96; H 4.36 8.70 1.52; H 4.77 10.32 1.58; N 2.53 6.91 0.88; H 3.12 7.55 1.40; H 1.75 6.61 1.52; N 7.01 9.35 2.72; H 6.32 9.97 3.17; H 7.85 9.38 3.32; N 6.90 4.79 1.73; H 7.16 5.77 1.85; H 6.10 4.71 2.37; N 0.32 6.20 2.18; H 0.41 5.23 2.48; H 0.11 6.78 2.99; N 12.81 -0.28 1.25; H 11.87 -0.06 1.63; H 13.51 0.28 1.75; N 3.10 -0.63 2.62; H 3.20 -0.12 3.49; H 3.67 -1.47 2.66; N -1.95 7.15 2.06; H -1.91 6.80 3.01; H -2.91 7.48 1.84; N -0.19 2.36 0.56; H 0.59 2.24 1.23; H -0.99 1.83 0.91; N 1.63 9.80 2.16; H 1.02 9.43 2.89; H 2.60 9.54 2.36; N 3.61 4.00 2.17; H 4.05 4.07 3.08; H 3.24 4.92 1.91; N 8.76 2.96 1.21; H 8.72 2.13 1.80; H 8.10 3.70 1.63; N 5.23 0.25 0.88; H 5.63 0.91 1.59; H 4.89 -0.57 1.38; N 1.35 4.19 0.61; H 1.38 3.70 1.50; H 1.77 5.11 0.75; N 5.23 7.16 2.01; H 4.91 6.33 2.52; H 5.85 7.75 2.58"}}], "denser_layers": "With 25 copies DFT's relaxations left no such layer: two copies came within bonding distance (2 starts). ", "lower_structures": ["In rev-vdW-DF2, with 24 in the cell, a start in which two copies came within bonding distance ended 5.50 eV a cell lower, so that layer is at best metastable."], "whether_the_methods_agree_on_further_copies": {"margin_eV": 0.05, "on_each_member's_sign": {"agree": 3, "disagree": 0}, "on_each_pair's_order": {"agree": 1, "disagree": 0, "too_close_to_tell": 2}}, "doubts": ["Some of these results are doubtful; see the notes after them."], "notes_on_the_results": {"doubts": ["With 12, 16, 20, 21, 23, 24 in the cell, atoms of the slab move by up to 1.6 Å, which the listed structures don't show. So those energies include a lifting of atoms or a rebuilding of the face, which wasn't searched for itself. They can lie several eV a cell above the lowest, so no further copy's energy is listed between such a row and the next."]}, "run_times": ["a search for a fragment's layers with the learned potential PET-MAD (180 atoms): 9,363 s on 16 vCPUs (AMD EPYC).", "anneals by molecular dynamics, and relaxations with a learned potential, and not DFT, 10 runs (99 to 171 atoms): 67 to 135 s each on one shared H100.", "relaxations with a learned potential, and not DFT, 10 runs (99 to 171 atoms): 1 to 5 s each on one shared H100.", "rev-vdW-DF2 relaxation of a slab in our DFT code, 41 runs (96 to 171 atoms): 55 to 1,136 s each on 16 vCPUs (AMD EPYC, Intel Xeon).", "rev-vdW-DF2 single point on a slab in our DFT code, with a search for lower electronic states, 11 runs (96 to 168 atoms): 29 to 540 s each on 16 vCPUs (AMD EPYC).", "r²SCAN+rVV10 single point on a slab in our DFT code, with a search for lower electronic states, 10 runs (96 to 168 atoms): 116 to 408 s each on 16 vCPUs (AMD EPYC, Intel Xeon).", "optB88-vdW single point on a slab in our DFT code, with a search for lower electronic states, 10 runs (96 to 168 atoms): 31 to 85 s each on 16 vCPUs (AMD EPYC, Intel Xeon).", "RPBE single point on a slab in our DFT code, with a search for lower electronic states, 10 runs (96 to 168 atoms): 21 to 56 s each on 16 vCPUs (AMD EPYC, Intel Xeon).", "rev-vdW-DF2 force constants of an adsorbate by finite differences in our DFT code, 9 runs (99 to 168 atoms): 450 to 788 s each on 16 vCPUs (AMD EPYC)."]}